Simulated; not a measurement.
{"formula": "SrCo4O8", "space_group": "C2/m", "property": "magnetic ground state among collinear orders", "method": {"name": "r²SCAN+U (U = 2.3 eV on Co)", "program": "dft", "known_error": "On oxides and halides with a U in our tests, it told rightly whether a magnet has a net moment or is an antiferromagnet in 158 of 184, missed measured ordered moments by 0.3 μB on average, and gave an order to 10 of 11 that really have none. Its competing phases and elements may have used one too. Put on one zero, their energies agreed within 0.13 meV per atom in nine of ten, but about one magnetic run in fifty ended in another state."}, "notes": ["The moments are spins alone, and a site's is that within a sphere whose radius is about 0.4 of its atom's shortest bond.", "A label such as Co3 counts that element's sites, in the structure's order.", "In our tests on oxides, the gap in r²SCAN with a U missed measured ones by 0.5 eV on average, and was about as often too wide as too narrow.", "With a U, an order of the d orbitals can distort a crystal far more than it really does."], "caution": "Some of these results are doubtful; see the notes after them.", "structure": {"cell": {"a": 9.692, "b": 5.626, "c": 6.654, "beta": 117.9}, "sites": [["Sr", "2a", 0, 0, 0], ["Co", "2c", 0, 0, 0.5], ["Co", "2d", 0, 0.5, 0.5], ["Co", "4f", 0.25, 0.25, 0.5], ["O", "4i", 0.2214, 0, 0.662], ["O", "4i", 0.2776, 0, 0.3325], ["O", "8j", 0.0327, 0.25, 0.3344]], "relaxed_in": "r²SCAN+U (U = 2.3 eV on Co)", "starting_structure": "a calculated one, made by putting other elements into a structure from the Materials Project or the Crystallography Open Database and relaxing it with the learned potential PET-OMat"}, "values": {"magnetic_order": "antiferromagnetic", "kind_of_order_is_decided_in_this_method": true, "net_moment_μB_per_formula_unit": 0.0, "site_moments_μB": {"Co3": [1.03, -1.03]}, "list_of_orders": [{"order": "spins opposed in all of the Co3–Co3 pairs at 2.81 Å, all at 4.85 Å, none at 6.14 Å and all at 6.65 Å", "energy_meV_per_magnetic_atom": -20}, {"order": "the ground state's order (spins opposed in all of the Co3–Co3 pairs at 2.81 Å, all at 4.85 Å, all at 6.14 Å and none at 6.65 Å)", "energy_meV_per_magnetic_atom": -19.9}, {"order": "spins opposed in all of the Co3–Co3 pairs at 2.81 Å, none at 4.85 Å, all at 6.14 Å and all at 6.65 Å", "energy_meV_per_magnetic_atom": -10.3}, {"order": "spins opposed in all of the Co3–Co3 pairs at 2.81 Å, none at 4.85 Å, none at 6.14 Å and none at 6.65 Å", "energy_meV_per_magnetic_atom": -10.3}, {"order": "parallel spins", "energy_meV_per_magnetic_atom": 0}]}, "ground_state": {"method": "r²SCAN+U", "program": "dft", "energy_above_hull_meV_per_atom": 29}, "notes_on_the_results": {"notes": ["By their coarse meshes of k-points, the list's energies can be several meV off.", "The crystal's relaxation began in space group R-3m with 13 atoms in the primitive cell, and didn't keep that symmetry.", "Spins are opposed in all of the Co3–Co3 pairs at 2.81 Å. The spins form alternating (110) layers, 2.4 Å apart.", "This is the lowest state found from 16 collinear starts. The list's distances and energies, per magnetic atom, are from rougher runs with fewer k-points, on the structure relaxed from parallel spins. With the two compared states relaxed and with the full k-points, this state lies 20 meV per magnetic atom below parallel spins. The list leaves out further states, from −7.5 up. The atoms that count as magnetic here are half of the Co.", "The electrons with a U may settle in several states, and this is the lowest that a search found in this cell. The orbitals with a U have less symmetry than the starting structure, and the atoms were free to follow. A run that starts from free atoms' orbitals, with high parallel spins, ends instead in a metal with moments of 2.8 μB. That lies 323 meV per atom above the lowest state that a search of the orbitals finds, with both on a starting guess that a learned potential had relaxed and DFT hadn't."]}}